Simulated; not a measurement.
{"formula": "Y4In5", "space_group": "P6_3/mcm", "property": "Bader charges", "method": {"name": "r²SCAN, with Bader's analysis of the density", "program": "our DFT code", "known_error": "In our tests on over 100 crystals, our DFT code's and VASP's mean charges of an element differed by 0.01 e in the median, and by about 0.3 e at most, in perchlorates, where our DFT code's match a calculation with all the electrons."}, "notes": ["Sites are numbered by element in the order of the structure's list, and are given only where an element's atoms differ by 0.05 e or more.", "A Bader charge is not an oxidation state: in a salt it's usually smaller, and in an alloy it also counts how the atoms share the space.", "Our own script averages the atoms' charges, and gives any maximum of the density on a bond between two like atoms of a non-metal or metalloid to those atoms.", "Electrons between the atoms, as in an electride, count as an atom's unless the density has a maximum there."], "values": {"mean_charges_e": {"Y": 1.41, "In": -1.13}, "charges_of_unlike_sites_e": {"Y1": 1.32, "Y2": 1.44, "In1": -0.65, "In2": -1.45}, "mean_basin_volumes_Å3": {"Y": 18.4, "In": 33.2}}, "structure": {"cell": {"a": 9.248, "c": 6.464}, "sites": [["Y", "2b", 0, 0, 0], ["Y", "6g", 0.3691, 0, 0.25], ["In", "4d", "1/3", "2/3", 0], ["In", "6g", 0.7004, 0, 0.25]], "relaxed_in": "r²SCAN", "starting_structure": "a calculated one from the Alexandria database"}, "ground_state": {"method": "r²SCAN", "program": "our DFT code", "energy_above_hull_meV_per_atom": 87, "magnetic_order": "none"}, "run_times": {"this_property": ["Our DFT code, r²SCAN single point with Bader charges (18 atoms, 216 k-points): 29 s on 4 vCPUs (AMD EPYC)."]}}